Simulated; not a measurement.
{"formula": "Pt4CuZn5", "space_group": "P4/mmm", "property": "optical response and colour of a metal", "method": {"name": "r²SCAN", "program": "dft", "known_error": "In our tests on 21 metals, its reflectance near 633 nm missed the measured one by 4 percentage points in the median, but by 19 to 28 in copper, TiN and AuAl₂, and in an earlier test by 38 in VN."}, "notes": ["The spectrum is that of independent particles, without local fields or spin–orbit coupling. The free electrons' damping isn't calculated, but taken as 0.1 eV. The transitions between bands are smeared by 0.1 eV, and their lifetimes, which would smooth peaks and dips, are left out.", "A reflectance is a flat surface's at normal incidence, and the colour is that of its mirror reflection in daylight. They and ε are means over polarisations. The film is free-standing and has that mean ε, and the sunlight is AM1.5G. The sphere is far smaller than the wavelength, and a value for a range is a mean over photon energy.", "The lowest plasmon is taken as the first energy at which ε₁ rises through zero with an ε₂ under 2, or under 5 if that zero is sharp."], "values": {"unscreened_plasma_energy_of_free_electrons_eV": 6.81, "least_unscreened_plasma_energy_over_polarisations_eV": 6.34, "polarisation_of_plasmon_and_onset": "along c", "lowest_plasmon_eV": null, "interband_onset_eV": null, "reflectance_percent": {"450 nm": 52, "550 nm": 62, "633 nm": 66, "650 nm": 67}, "permittivity_at_633_nm": {"ε1": -9.8, "ε2": 14}, "interband_ε2": {"0.5 eV": 58, "0.75 eV": 30, "1 eV": 25, "1.25 eV": 20, "1.5 eV": 16, "2 eV": 13, "3 eV": 8.7, "5 eV": 7.2}, "plasmonic_quality_−ε1/ε2_at_633_nm": 0.71, "colour_CIELAB": {"L*": 83, "a*": 0, "b*": 9, "C*": 9}, "sunlight_absorbed_by_an_opaque_piece_percent": 31, "daylight_through_a_10_nm_film_percent": 33, "width_of_hyperbolic_range_eV": 0.0, "absorption_of_a_small_sphere_in_water_um2_per_um3": {"400 to 700 nm": 23, "700 to 1350 nm": 4.5}, "mean_interband_ε2_from_800_to_2500_nm": 27}, "structure": {"cell": {"a": 2.862, "c": 16.896}, "sites": [["Pt", "2g", 0, 0, 0.1925], ["Pt", "2g", 0, 0, 0.3975], ["Cu", "1a", 0, 0, 0], ["Zn", "1d", 0.5, 0.5, 0.5], ["Zn", "2h", 0.5, 0.5, 0.0922], ["Zn", "2h", 0.5, 0.5, 0.2956]], "relaxed_in": "r²SCAN", "starting_structure": "a calculated one from the Alexandria database"}, "ground_state": {"method": "r²SCAN", "program": "dft", "energy_above_hull_meV_per_atom": 26, "magnetic_order": "none"}, "notes_on_the_results": {"notes": ["The free electrons' plasma energy is 6.81 eV (6.3 across c and 7.7 along c). The plasmon is given for light polarised along c, where the crystal conducts best. That polarisation's ε₁ first rises through zero at 4.94 eV, but with an ε₂ of 6.3 that is too damped to count as a plasmon. That polarisation has no plasmon up to 24 eV.", "For light polarised along c, the ε₂ of the transitions between bands is already over 1 at 0.3 eV, the lowest energy that is looked at, so no onset is given.", "At 633 nm, by axis, ε is −6.0 + 16i across c and −18 + 8.9i along c. Depending on the polarisation, it reflects 59% across c and 82% along c, a contrast of 23 points.", "The absorption of a small sphere of it in water has no strong, clear peak between 0.5 and 5 eV, but rises to 61 μm² per μm³ by 5 eV. The sphere's plasmon needs ε₁ near −3.5 and a small ε₂.", "From 5.30 eV to 6.10 eV, ε₁ is negative for one polarisation and positive for another, and that is the widest of several such stretches. But to count as hyperbolic it has to be larger in size than ε₂ in both, and no such range is 0.05 eV wide. Within that stretch it comes nearest at 5.48 eV, where ε is 0.79 + 6.5i across c and −1.0 + 5.9i along c."]}, "run_times": {"this_property": ["r²SCAN single point with independent-particle optics (10 atoms, 484 k-points, 242-point k-mesh for the optics, 142 bands, k·p interpolation between the k-points): 95 s on 4 vCPUs (AMD EPYC)."]}}